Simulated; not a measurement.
{"formula": "IrSn", "space_group": "P6_3/mmc", "property": "barrier to an atom's migration", "of": {"atom": "Ir", "mechanism": "interstitial", "path": "the easiest"}, "method": {"name": "r²SCAN in a supercell, on paths from nudged elastic bands in the learned potential PET-MAD", "program": "The DFT code, with UPET 0.3.1 and ASE 3.30 for the paths"}, "notes": ["The barrier is the least energy, above the lowest form of one isolated interstitial, at which the hops that were found join into an endless path. The energy to make the interstitial, its binding to other defects, and zero-point motion are left out.", "The supercell has 48 atoms and repeats every 9.8 Å, with the crystal's lattice held. The interstitial is neutral, since the crystal is a metal.", "The potential's own values, the hops' lengths and the size corrections come from structures that the learned potential PET-MAD relaxed and DFT didn't. The potential was trained on r²SCAN.", "Each energy has its own size correction, for the strain between the defect and its periodic copies, which the potential finds in a cell of 288 atoms.", "The atoms may move in turn, so at the saddle the one that moves farthest needn't be in the bottleneck.", "Fixed settings of the search for hops, unless a run says otherwise: BFGS relaxes the defect's forms to 0.015 eV/Å or for 150 steps, whichever comes first. A band starts with 5 to 9 images between its ends, and has springs of 1 eV/Å² and the improved tangent. FIRE moves it to 0.3 eV/Å or for 25 steps, and then, with its top image climbing and looser limits for the others, to 0.04 eV/Å or for 80 steps. A band that passes a resting place is split there. A top image that hasn't settled is then moved on its own, by BFGS. A hop is given up if its ends relax to other places, if over 0.12 eV/Å is left on its top image, or if an atom jumps over 2.2 Å between images. In a larger cell BFGS relaxes each form and saddle to 0.01 eV/Å or for 110 steps, with a saddle kept from moving along its band. Any band still running 120 minutes into the search is stopped, and so is any relaxation at 180 minutes.", "Fixed settings of DFT's correction of a hop: it takes up to 10 quasi-Newton steps, which start from the potential's force constants and move no atom over 0.2 Å. They end once the next is predicted to change the energy by under 0.02 eV, or 0.06 after the last that is allowed, and that change is added. A saddle whose first forces reach 0.15 eV/Å (rms) is also tested by a step off it.", "The values leave out spin–orbit coupling."], "caution": "Some of these results are doubtful; see the notes after them.", "values": {"barrier_eV": 2.39, "path_crosses_the_crystal": "in the ab plane", "hops_calculated_in_DFT": [{"between": "two like interstitial sites", "atoms_move_by_Å": [2.6, 2.59], "saddle_above_the_lowest_form_eV": 2.39}, {"between": "two like interstitial sites", "atoms_move_by_Å": [2.59, 2.59], "saddle_above_the_lowest_form_eV": 2.47}, {"between": "two like interstitial sites", "atoms_move_by_Å": [2.6, 2.59], "saddle_above_the_lowest_form_eV": 2.59}], "neighbours_of_the_atom_that_moves_farthest": {"at_the_limiting_saddle": "4 Sn at 2.55 to 2.77 Å and 6 Ir at 2.62 to 2.93 Å", "nearest_other_atom_there": "Sn at 3.06 Å", "nearest_Sn_there_had_they_not_moved": "2.05 to 2.69 Å"}, "size_correction_in_the_barrier_eV": -0.07, "by_the_learned_potential_alone": {"barrier_eV": 2.03, "energies_along_the_limiting_hop_without_size_correction_eV": [0.0, 0.21, 1.39, 2.11, 1.74, 1.56, 1.69, 2.05, 1.38, 0.23, 0.0], "limiting_hop_bows_by_Å": 0.3}}, "structure": {"cell": {"a": 3.989, "c": 5.634}, "sites": [["Ir", "2a", 0, 0, 0], ["Sn", "2c", "1/3", "2/3", 0.25]], "relaxed_in": "r²SCAN", "starting_structure": "a measured one from the Crystallography Open Database"}, "ground_state": {"method": "r²SCAN", "program": "dft", "energy_above_hull_meV_per_atom": 0, "magnetic_order": "none"}, "notes_on_the_results": {"notes": ["As the potential relaxes it, without DFT, the interstitial is at (0.67, 0.33, 0.21), with 4 Sn at 2.58 to 2.64 Å and 6 Ir at 2.70 to 2.75 Å.", "As the potential relaxes it, the interstitial has equivalent places 0.4 Å apart, which the search counts as one. No saddle was sought for the step between them, so if the path needs that step, the barrier may be higher.", "In the potential, and before any correction for the cell's size, the limiting hop has a resting place on the way, 0.54 eV below the saddle.", "On the potential's interstitial and saddle, r²SCAN found forces of 0.14 eV/Å (rms). Relaxing them in r²SCAN moved atoms by up to 0.20 Å. That took 1 step for the interstitial and 1 step for the saddle.", "Joining hops into one network in all three directions takes 2.47 eV, by a calculation that rests partly on structures which only the potential relaxed.", "In the supercell the potential has 2.11 eV for the saddle that limits its own easiest path, and on the same structures, with no atom moved, a second potential, PET-OMat, has 2.25 eV.", "The search follows a limited number of forms and hops, and can miss a lower path. Of 5 candidate hops, all were followed to a saddle, and 1 of those proved to be several hops in a row."]}, "run_times": {"this_property": ["The learned potential PET-MAD, relaxations and nudged elastic bands for an interstitial's hops (49 atoms, at least 5 paths, minima and saddles relaxed again with 289 atoms): 16 min on 16 vCPUs (AMD EPYC).", "The learned potential PET-MAD, finite-difference Hessian to precondition DFT's steps, 4 runs (49 atoms): 32 to 49 s each on 4 vCPUs (AMD EPYC), summing to 3.0 min.", "r²SCAN single point, 9 runs (49 atoms, 54 k-points): 79 s to 7.1 min each on 16 vCPUs, summing to 34 min.", "Together these used 13 vCPU-hours."]}}